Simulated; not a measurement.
{"formula": "HfVPt6", "space_group": "P4/mmm", "property": "relaxed structure and formation energy", "method": {"name": "r²SCAN", "program": "our DFT code", "known_error": "On magnetic metals in our tests, it missed measured formation enthalpies by 0.08 eV per atom and volumes by 2% on average. Its competing phases and elements may have used any of our builds. Put on one zero, their energies agreed within 0.13 meV per atom in nine of ten, but about one magnetic run in fifty ended in another state."}, "notes": ["A learned potential took the relaxation's first steps, and DFT finished it. No distortion of lower symmetry was looked for, except any that an order of spins or orbitals brings, so the crystal may be unstable against one.", "The values with spin–orbit coupling rest on a further run, with no atom moved and the spins started along c. All the others leave it out. In our tests on six compounds, our DFT code and VASP differed by 0.01 eV per atom on average in the coupling's effect on the formation energy.", "The hull is built from a list of measured and predicted phases of these elements, in the same method. Most of those were relaxed by a learned potential and then loosely by DFT, which in a few left the potential's cell as it was.", "In our tests the cohesive energies of 22 transition metals missed by 0.4 eV per atom on average, and a compound carries its elements' errors in proportion.", "The states at the Fermi level are averaged over about 0.1 eV.", "A label such as Pt1 counts that element's sites, in the structure's order.", "The formation energy is relative to hcp Hf, bcc V and fcc Pt.", "Our list of phases has no other structure of this formula, so none was compared.", "r²SCAN can give a metal moments that are too large, or that the real one lacks, and can choose the wrong order."], "values": {"formation_energy_eV_per_atom": -0.821, "energy_above_hull_meV_per_atom": 16, "cohesive_energy_eV_per_atom": 6.46, "band_gap_eV": 0.0, "states_at_fermi_level_per_eV_per_atom": 0.47, "unenhanced_sommerfeld_coefficient_mJ_per_K2_per_mol_of_atoms": 1.11, "density_g_per_cm3": 18.75, "volume_Å3_per_atom": 15.5, "magnetic_order": "ferromagnetic", "kind_of_order_is_decided_in_this_method": true, "net_moment_μB_per_formula_unit": 1.59, "formation_energy_with_spin_orbit_eV_per_atom": -0.799, "band_gap_with_spin_orbit_eV": 0.0, "states_at_fermi_level_with_spin_orbit_per_eV_per_atom": 0.48, "dimensions_of_bonding": 3, "is_polar": false, "nearest_neighbours_Å": {"Pt–Pt": 2.77, "V–Pt": 2.77, "Hf–Pt": 2.8}, "neighbours": {"Hf": "12 Pt (4 at 2.80 and 8 at 2.83 Å) [cuboctahedron]", "V": "12 Pt (8 at 2.77 and 4 at 2.80 Å) [cuboctahedron]", "Pt1": "4 Hf at 2.80 Å and 8 Pt at 2.83 Å [cuboctahedron]", "Pt2": "8 Pt at 2.77 Å and 4 V at 2.80 Å [cuboctahedron]", "Pt3": "2 V at 2.77 Å, 8 Pt (2 at 2.77, 4 at 2.80 and 2 at 2.83 Å) and 2 Hf at 2.83 Å [cuboctahedron]"}, "shortest_distances_of_other_pairs_Å": {"Hf–V": 3.96, "Hf–Hf": 3.96, "V–V": 3.96}, "lowest_mixture_of_other_formulas": [{"formula": "HfPt3", "space_group": "P6_3/mmc", "share_of_atoms": 0.5, "formation_energy_eV_per_atom": -1.15, "structure_is_from": "the Materials Project"}, {"formula": "VPt3", "space_group": "Pm-3m", "share_of_atoms": 0.5, "formation_energy_eV_per_atom": -0.524, "structure_is_from": "the Materials Project"}], "energy_above_that_mixture_meV_per_atom": 16}, "structure": {"cell": {"a": 3.959, "c": 7.91}, "sites": [["Hf", "1a", 0, 0, 0], ["V", "1b", 0, 0, 0.5], ["Pt", "1c", 0.5, 0.5, 0], ["Pt", "1d", 0.5, 0.5, 0.5], ["Pt", "4i", 0, 0.5, 0.2551]], "relaxed_in": "r²SCAN", "before_relaxation": {"source": "a calculated one from the Alexandria database", "space_group": "P4/mmm", "cell": {"a": 3.974, "c": 7.979}, "sites": [["Hf", "1a", 0, 0, 0], ["V", "1b", 0, 0, 0.5], ["Pt", "1c", 0.5, 0.5, 0], ["Pt", "1d", 0.5, 0.5, 0.5], ["Pt", "4i", 0, 0.5, 0.2559]]}}, "run_times": {"relaxation_and_ground_state": ["The learned potential PET-OMat, first guess at the structure, which DFT may not use (8 atoms): 7 s on 4 vCPUs (AMD EPYC).", "Our DFT code, r²SCAN single point, 11 runs: from 9 s (8 atoms, 64 k-points, spin-polarised) to 37 s (8 atoms, 810 k-points, spin-polarised) on 4 vCPUs (AMD EPYC), summing to 4.0 min.", "Our DFT code, r²SCAN single point, 5 runs (spin-polarised): from 14 s (16 atoms, 150 k-points, light settings) to 46 s (16 atoms, 392 k-points) on 16 vCPUs (AMD EPYC), summing to 2.2 min.", "Our DFT code, r²SCAN relaxation (8 atoms, 294 k-points, spin-polarised, 4 steps): 10 s on 16 vCPUs (AMD EPYC).", "Our DFT code, r²SCAN single point with band energies (8 atoms, 784 k-points, bands at 178 k-points, spin-polarised): 15 s on 16 vCPUs (AMD EPYC).", "Our DFT code, r²SCAN single point with density of states (8 atoms, 144 k-points, 1,152-point k-mesh for the density of states, spin-polarised): 15 s on 16 vCPUs (AMD EPYC).", "Our DFT code, r²SCAN+SOC single point with density of states (8 atoms, 144 k-points, 1,152-point k-mesh for the density of states): 33 s on 16 vCPUs (AMD EPYC).", "Together these used 71 vCPU-minutes."]}}